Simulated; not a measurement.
{"formula": "K2NaNpSe4", "space_group": "P2/m", "property": "relaxed structure and formation energy", "method": {"name": "r²SCAN+rVV10", "program": "dft", "known_error": "On compounds of Pa to Cm in our tests, with or without rVV10, it missed over 50 measured formation enthalpies by 0.07 to 0.08 eV per atom and 147 volumes by 2.2% on average. Its competing phases and elements may have used any of our builds."}, "notes": ["A learned potential took the relaxation's first steps, and DFT finished it. No distortion of lower symmetry was looked for, except any that an order of spins or orbitals brings, so the crystal may be unstable against one.", "The values with spin–orbit coupling rest on a further run, with no atom moved and the spins started along c. All the others leave it out. With Pa to Cm we haven't tested the coupling's effect on the formation energy against measurement, and it can differ much between functionals and between programs.", "In our tests the cohesive energies of Th to Cm missed by up to 1 eV per atom.", "A label such as K1 counts that element's sites, in the structure's order.", "The formation energy is relative to bcc K, bcc Na, α-Np and trigonal Se.", "Our list of phases has no other structure of this formula, so none was compared.", "A partly filled 5f shell has several states in r²SCAN, and a calculation can end in one that is up to 0.1 eV per atom above the lowest, with another gap and another ranking of the magnetic orders.", "The moments on neptunium are the spins alone, without the orbital moment, which opposes the spin and is usually as large or larger. The real moments on neptunium, and their order, may be quite different, or they may vanish.", "Neptunium has no stable isotope, so this crystal is radioactive.", "r²SCAN+rVV10 can choose the wrong magnetic order, or give one to a crystal that really has none."], "structure": {"cell": {"a": 7.261, "b": 4.26, "c": 7.841, "beta": 107.74}, "sites": [["K", "1a", 0, 0, 0], ["K", "1e", 0.5, 0.5, 0], ["Na", "1f", 0, 0.5, 0.5], ["Np", "1g", 0.5, 0, 0.5], ["Se", "2m", 0.2669, 0, 0.7042], ["Se", "2n", 0.2805, 0.5, 0.2942]], "relaxed_in": "r²SCAN+rVV10", "before_relaxation": {"source": "a calculated one from the Alexandria database", "space_group": "P2/m", "cell": {"a": 7.447, "b": 4.284, "c": 7.93, "beta": 107.76}, "sites": [["K", "1a", 0, 0, 0], ["K", "1e", 0.5, 0.5, 0], ["Na", "1f", 0, 0.5, 0.5], ["Np", "1g", 0.5, 0, 0.5], ["Se", "2m", 0.269, 0, 0.702], ["Se", "2n", 0.2869, 0.5, 0.2991]]}}, "values": {"formation_energy_eV_per_atom": -1.415, "energy_above_hull_meV_per_atom": 72, "cohesive_energy_eV_per_atom": 3.75, "band_gap_eV": 0.65, "gap_is_direct": false, "least_direct_gap_eV": 0.74, "density_g_per_cm3": 4.7, "volume_Å3_per_atom": 28.87, "magnetic_order": "antiferromagnetic", "kind_of_order_is_decided_in_this_method": true, "net_moment_μB_per_formula_unit": 0.0, "formation_energy_with_spin_orbit_eV_per_atom": -1.423, "band_gap_with_spin_orbit_eV": 0.58, "dimensions_of_bonding": 3, "is_polar": false, "nearest_neighbours_Å": {"Np–Se": 2.66, "Na–Se": 2.96, "K–Se": 3.18}, "neighbours": {"K1": "6 Se (4 at 3.34 and 2 at 3.45 Å) [KSe₆ octahedron, angles 79 to 101°]", "K2": "6 Se (2 at 3.18 and 4 at 3.22 Å) [KSe₆ octahedron, angles 75 to 105°]", "Na": "6 Se (2 at 2.96 and 4 at 2.99 Å) [NaSe₆ octahedron, angles 81 to 99°]", "Np": "6 Se (2 at 2.66 and 4 at 2.85 Å) [NpSe₆ octahedron, angles 83 to 97°]", "Se1": "1 Np at 2.66 Å, 2 Na at 2.99 Å and 3 K (2 at 3.22 and 1 at 3.45 Å)", "Se2": "2 Np at 2.85 Å, 1 Na at 2.96 Å and 3 K (1 at 3.18 and 2 at 3.34 Å)"}, "lowest_mixture_of_other_formulas": [{"formula": "K3NaNp2Se6", "space_group": "C2/m", "share_of_atoms": 0.75, "formation_energy_eV_per_atom": -1.627, "structure_is_from": "Alexandria"}, {"formula": "K2Se3", "space_group": "Cmc2_1", "share_of_atoms": 0.156, "formation_energy_eV_per_atom": -0.957, "structure_is_from": "the Materials Project"}, {"formula": "Na2Se", "space_group": "Fm-3m", "share_of_atoms": 0.094, "formation_energy_eV_per_atom": -1.253, "structure_is_from": "the Materials Project"}], "energy_above_that_mixture_meV_per_atom": 72}, "notes_on_the_results": {"notes": ["The hull is built from a list of measured and predicted phases of these elements, in the same method. Most of those were relaxed by a learned potential and then loosely by DFT, which in a few left the potential's cell as it was. Where a further search of such a phase's structure and magnetic order ended lower and lowers the hull, that result counts.", "Through its 6 Se, Na shares edges with 2 Na and 4 Np. Through its 6 Se, Np shares edges with 4 Na and 2 Np. That count leaves out K.", "Its gap is called direct or indirect in the zone of the magnetic cell, which is twice as large as the crystal's primitive cell and folds its bands. r²SCAN puts the filled 5f levels of neptunium too high and the empty ones too low, so the real gap may be much wider than r²SCAN's.", "Spin–orbit coupling changes the gap by at most a third, and on average narrows the direct gaps by under a third of the least one, so the bands are taken not to be inverted by it."]}, "run_times": {"relaxation_and_ground_state": ["The learned potential PET-OMat, first guess at the structure, which DFT may not use (8 atoms): 7 s on 4 vCPUs (AMD EPYC).", "r²SCAN+rVV10 single point, 6 runs (8 atoms): from 28 s (80 k-points, light settings) to 1.8 min (96 k-points, spin-polarised, light settings) on 4 vCPUs (Intel Xeon), summing to 8.1 min.", "r²SCAN+rVV10 single point, 11 runs (spin-polarised): from 28 s (16 atoms, 40 k-points, light settings) to 1.7 min (16 atoms, 84 k-points) on 16 vCPUs (Intel Xeon), summing to 9.9 min.", "r²SCAN+rVV10 relaxation (8 atoms, 80 k-points, spin-polarised, 6 steps): 69 s on 16 vCPUs (AMD EPYC).", "r²SCAN+rVV10 single point with band energies, 4 runs (16 atoms, spin-polarised): from 72 s (30 k-points, bands at 11 k-points) to 3.4 min (84 k-points, bands at 109 k-points) on 16 vCPUs (Intel Xeon), summing to 10 min.", "r²SCAN+rVV10+SOC single point with band energies, 2 runs (16 atoms, 30 k-points): 5.8 min (bands at 11 k-points) and 34 min (with a search for the band edges over many further k-points) on 16 vCPUs (Intel Xeon).", "Together these used 17 vCPU-hours."]}}